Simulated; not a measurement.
{"film": "amorphous In–Zn oxide (In:Zn = 1:5)", "defect": "an oxygen vacancy", "method": "Plane-wave PAW DFT in VASP 6.6.1, with the potentials In_d, Ga_d_GW, Zn, O and H, at 450 eV, in a periodic amorphous cell of about 72 metal atoms, made self-consistent at the one k-point (¼, ¼, ¼). Each run begins with a rough one in PBEsol, which in a charged cell gives a BRMIX warning, as it starts from neutral atoms. Every run is a single point at a structure that r²SCAN relaxed in our DFT code, in a cell that a learned potential had quenched. A defect's structure is a minimum from a search about one site. It needn't be the lowest there, nor its charge the stable one. The cell has one defect for about 100 O, and a uniform background cancels any charge. Its O are matched to the perfect film's by the least movement, which also names any vacant site, and a distance from the defect is from the nearest of that site and its H. r²SCAN and LAK are meta-GGAs, and HSE06 is a screened hybrid. A hyperfine coupling, as ESR or ENDOR sees it, is between the cell's one unpaired electron and a nucleus, with the atoms at rest, scalar relativity and no spin–orbit coupling. It has an isotropic (Fermi contact) part and a dipolar one, and its principal values include both. The core's polarisation is included for O, and left out for the metals. The nuclear g-factors are 5.586 for ¹H, −0.758 for ¹⁷O, 1.231 for ¹¹⁵In, 1.344 for ⁶⁹Ga and 0.350 for ⁶⁷Zn, from PySCF's table. An atom's spin is that within its own sphere, so the atoms' spins add up to less than one, and H's small sphere holds only about 37% of a neutral H atom's. The spread is the share of the atoms over which the spin lies, by the participation ratio of their spins' sizes. The pattern's standard deviation is that in field of all the ESR lines together, resolved splittings included, from the couplings of all the cell's In, Ga and H, taken as those isotopes, over all directions, at a g of 2 and in a much greater field. It isn't one line's width, and where one nucleus gives most of it, ESR may see separate lines. In, Ga and Zn count as bonded to O within 2.65, 2.35 and 2.5 Å, and to H within 2.45, 2.2 and 2.25, and H to O within 1.3.", "film's_making": "The film is modelled by 6 cubic, periodic and stoichiometric cells of 150 atoms, with no surface and no hydrogen of their own. A learned potential cooled each from a melt, at 30 K/ps from 1,900 to 700 K, at no pressure. Most compositions were cooled more slowly, but those like this one then tend to crystallise. 2 more of this film's cells were dropped for beginning to crystallise. r²SCAN relaxed the cells to zero pressure, though a cube keeps a shear stress of about 1 GPa, and aged them: it put a vacancy (neutral, and +2) or a proton at each O, or a hydride beside each metal atom, relaxed, undid that and relaxed again, and kept any form that was over 0.04 eV lower with no O–O or metal–metal bond. A wider search can still find lower ones. A sputtered or ALD film isn't made so, and its structure may differ.", "known_errors": "Such a form is almost never the stable one, and many sites have none. Of about 2,100, 99% lay over the mean of the two neighbouring charges in HSE06, and a neutral H atom by 1.7 to 3.2 eV. In eight small radicals in r²SCAN, each element's largest principal values were on average within 3% of those of PySCF with all electrons. In another, whose spin lies in a p orbital of O, r²SCAN's isotropic part there was 50% too large, and HSE06's 4%. At a Zn with spin in its d shell, the core's term that is left out can exceed the isotropic coupling. In six defects' cells in r²SCAN, four k-points moved the largest isotropic coupling by at most 3%, though in three the gap closed, so a larger cell, which wasn't tried, might not hold the electron so. LAK's and HSE06's values are at r²SCAN's structure, and would differ at their own. No second code has repeated a film.", "lab_check": "Against the largest principal values at ten nuclei, of interstitial Zn in ZnSe, H in CaF₂, muonium in MgO and the radicals ZnH, GaO and InO, HSE06's median miss was 5%, with eight within 30%, which passes our bars of 15% and three quarters. r²SCAN's was 5%, and LAK's 6%. But the only Ga and In among them, in GaO and InO, were 46 and 68% too small in HSE06, 30 and 44% in r²SCAN, and 10 and 12% in LAK. We found no measured coupling of a vacancy, or in a film.", "series": "Hyperfine couplings: oxygen vacancies in amorphous In–Zn oxide (In:Zn = 1:5)", "cell": {"name": "cell 3, site 128", "atoms_with_no_defect": "In12 Zn60 O78", "side_Å": 12.24, "film's_density_g/cm³": 5.92}, "charge": "+1", "metals_about_the_vacant_site_in_the_perfect_film": "In2Zn2", "atoms_within_4_Å_of_the_defect_or_described_below,_by_their_numbers_in_this_cell,_xyz_in_Å": "the vacant site: 0.00 0.00 0.00; Zn 31: 0.58 1.89 0.00; In 11: -2.24 0.54 -0.26; Zn 48: 0.20 -1.76 1.72; O 112: 1.13 1.29 1.78; In 2: 2.41 -0.35 -1.54; O 80: 0.85 -1.68 -2.24; O 107: 2.29 1.62 -0.88; O 105: -0.09 2.16 -2.01; O 86: -2.09 1.35 1.62; O 100: -2.13 -0.13 -2.27; O 145: 2.83 -1.28 0.32; O 99: -1.62 -1.74 2.17; Zn 44: 2.57 -0.20 1.98; O 118: 0.48 -3.26 0.60; Zn 41: -0.09 -3.11 -1.27; Zn 19: -0.44 1.94 2.72; Zn 25: -0.81 -1.16 -3.28; O 87: 1.38 -1.30 3.15; Zn 40: -2.29 -0.10 3.00; O 72: 0.13 3.75 0.37; Zn 56: -1.41 1.53 -3.28; O 135: -3.76 -0.99 0.08; O 76: -2.10 -3.16 -0.94; Zn 14: -2.88 -2.65 0.81; In 3: 1.85 2.72 -2.81; In 6: -4.35 -2.89 4.09", "about_this_form": ["In r²SCAN this form's highest filled level lies over the conduction edge or within 0.6 eV of it, so in a larger cell the band may take its electrons."], "electrons": "one more than O²⁻, OH⁻, H⁻ and H₂ need", "spin's_spread": {"r²SCAN": 0.146, "HSE06": 0.086}, "atom_with_the_most_spin_in_its_sphere": {"r²SCAN": "In 11", "LAK": "In 11", "HSE06": "In 11"}, "nuclei,_which_are_any_H_and_the_atoms_with_the_most_spin_or_contact_density": [{"nucleus": "¹¹⁵In of atom 11", "neighbours": "O at 2.06, 2.11, 2.19 and 2.19 Å; nearest metal Zn at 2.68 Å", "from_the_defect_Å": 2.32, "in_the_perfect_film": "O at 2.08, 2.11, 2.16, 2.23 and 2.28 Å; nearest metal Zn at 2.70 Å", "moved_from_there_Å": 0.16, "spin_in_s,_p_and_d": {"r²SCAN": "0.057 0.027 0.010", "LAK": "0.068 0.035 0.009", "HSE06": "0.078 0.031 0.013"}, "isotropic_coupling_MHz": {"r²SCAN": 1786, "LAK": 2026, "HSE06": 2234}, "principal_values_MHz": {"r²SCAN": [1756, 1758, 1844], "LAK": [1984, 1990, 2104], "HSE06": [2195, 2200, 2308]}}, {"nucleus": "¹⁷O of atom 86", "neighbours_(and_how_many_O_each_metal_has)": "Zn at 2.01 Å (4 O), Zn at 2.02 Å (4 O), In at 2.06 Å (4 O), Zn at 2.07 Å (4 O)", "from_the_defect_Å": 2.97, "in_the_perfect_film": "Zn at 1.99 Å (4 O), Zn at 2.00 Å (4 O), Zn at 2.06 Å (4 O), In at 2.08 Å (5 O)", "moved_from_there_Å": 0.06, "spin_in_s,_p_and_d": {"r²SCAN": "0.008 0.054 0.000", "LAK": "0.009 0.064 0.000", "HSE06": "0.011 0.064 0.000"}, "isotropic_coupling_MHz": {"r²SCAN": -76, "LAK": -85, "HSE06": -96}, "principal_values_MHz": {"r²SCAN": [-66, -66, -97], "LAK": [-73, -73, -107], "HSE06": [-83, -83, -122]}}, {"nucleus": "¹⁷O of atom 100", "neighbours_(and_how_many_O_each_metal_has)": "Zn at 1.96 Å (4 O), Zn at 2.04 Å (4 O), Zn at 2.06 Å (4 O), In at 2.11 Å (4 O)", "from_the_defect_Å": 3.11, "in_the_perfect_film": "Zn at 1.94 Å (4 O), Zn at 2.02 Å (4 O), Zn at 2.10 Å (4 O), In at 2.11 Å (5 O)", "moved_from_there_Å": 0.07, "spin_in_s,_p_and_d": {"r²SCAN": "0.007 0.044 0.000", "LAK": "0.007 0.052 0.000", "HSE06": "0.008 0.050 0.000"}, "isotropic_coupling_MHz": {"r²SCAN": -60.9, "LAK": -65.6, "HSE06": -73.2}, "principal_values_MHz": {"r²SCAN": [-52.3, -52.4, -78.0], "LAK": [-56.3, -56.5, -84.0], "HSE06": [-62.9, -63.0, -93.6]}}, {"nucleus": "⁶⁷Zn of atom 31", "neighbours": "O at 1.94, 1.96, 1.96 and 2.14 Å; nearest metal Zn at 2.82 Å", "from_the_defect_Å": 1.97, "in_the_perfect_film": "O at 1.95, 1.95, 1.97 and 2.01 Å; nearest metal Zn at 2.81 Å", "moved_from_there_Å": 0.52, "spin_in_s,_p_and_d": {"r²SCAN": "0.011 0.010 0.006", "LAK": "0.011 0.012 0.008", "HSE06": "0.014 0.013 0.006"}, "isotropic_coupling_MHz": {"r²SCAN": 50.3, "LAK": 49.0, "HSE06": 59.9}, "principal_values_MHz": {"r²SCAN": [47.0, 49.0, 55.0], "LAK": [44.9, 47.1, 55.1], "HSE06": [56.0, 58.2, 65.6]}}, {"nucleus": "¹¹⁵In of atom 3", "neighbours": "O at 2.08, 2.17, 2.18, 2.23, 2.26 and 2.31 Å; nearest metal Zn at 2.85 Å", "from_the_defect_Å": 4.32, "in_the_perfect_film": "O at 2.06, 2.09, 2.20, 2.25, 2.30 and 2.31 Å; nearest metal Zn at 2.85 Å", "moved_from_there_Å": 0.06, "spin_in_s,_p_and_d": {"r²SCAN": "0.006 0.001 0.000", "LAK": "0.006 0.001 0.000", "HSE06": "0.007 0.002 0.000"}, "isotropic_coupling_MHz": {"r²SCAN": 197, "LAK": 166, "HSE06": 197}, "principal_values_MHz": {"r²SCAN": [196, 196, 200], "LAK": [165, 165, 170], "HSE06": [196, 196, 201]}}, {"nucleus": "¹¹⁵In of atom 6", "neighbours": "O at 2.10, 2.11, 2.18, 2.22 and 2.34 Å; nearest metal Zn at 3.01 Å", "from_the_defect_Å": 6.63, "in_the_perfect_film": "O at 2.09, 2.13, 2.19, 2.22 and 2.27 Å; nearest metal Zn at 2.98 Å", "moved_from_there_Å": 0.08, "spin_in_s,_p_and_d": {"r²SCAN": "0.004 0.000 0.000", "LAK": "0.003 0.000 0.000", "HSE06": "0.003 0.000 0.000"}, "isotropic_coupling_MHz": {"r²SCAN": 126, "LAK": 89, "HSE06": 86}, "principal_values_MHz": {"r²SCAN": [126, 126, 127], "LAK": [88, 89, 89], "HSE06": [86, 86, 87]}}], "ESR_pattern's_standard_deviation_mT": {"whole": {"r²SCAN": 186.3, "LAK": 209.5, "HSE06": 231.1}, "without_the_nucleus_that_adds_most": {"r²SCAN": 33.2, "LAK": 25.6, "HSE06": 28.5}}, "run_times": ["r²SCAN single point with spin, and hyperfine couplings, in VASP (149 atoms): 1,400 s on 16 vCPUs (Intel Xeon).", "LAK single point with spin, and hyperfine couplings, in VASP (149 atoms): 1,404 s on 16 vCPUs (Intel Xeon).", "HSE06 single point with spin, and hyperfine couplings, in VASP (149 atoms): 1,847 s on 32 vCPUs (Intel Xeon)."]}